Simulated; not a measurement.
{"formula": "Ce2(CN2)NCl", "space_group": "Cmmm", "property": "magnetic ground state among collinear orders", "method": {"name": "r²SCAN", "program": "dft", "known_error": "On compounds of Ce, Yb and the actinides in our tests, it told rightly whether a magnet has a net moment or is an antiferromagnet in 29 of 41, and gave moments to 30 of 43 that have no magnetic order."}, "notes": ["The moments are spins alone, and a site's is that within a sphere whose radius is about 0.4 of its atom's shortest bond.", "A label such as Ce1 counts that element's sites, in the structure's order.", "r²SCAN leaves the 4f electron of trivalent Ce at the Fermi level, which can make an insulator a metal. A partly filled 4f shell has several states in r²SCAN, and a calculation can end in one that is up to 0.1 eV per atom above the lowest.", "Beside the open 4f shell of trivalent Ce, Eu or Yb, the gap in r²SCAN usually opens at the 4f levels, and was 4 to 8 times too narrow in our tests on five oxides.", "The moment on Ce is the spin alone, without the orbital moment, which opposes the spin and is usually larger."], "caution": "Some of these results are doubtful; see the notes after them.", "values": {"magnetic_order": "ferromagnetic", "kind_of_order_is_decided_in_this_method": false, "net_moment_μB_per_formula_unit": 2.0, "magnetisation_T": 0.19, "site_moments_μB": {"Ce1": 0.91, "Ce2": 0.87, "N1": -0.04}, "list_of_orders_from_another_structure_or_filling": [{"order": "spins opposed in all of the Ce2–Ce2 pairs at 3.61 Å, half of the Ce1–Ce2 pairs at 3.81 Å and all of the Ce1–Ce1 pairs at 3.87 Å", "energy_meV_per_magnetic_atom": -38}, {"order": "spins opposed in none of the Ce2–Ce2 pairs at 3.61 Å, half of the Ce1–Ce2 pairs at 3.81 Å and all of the Ce1–Ce1 pairs at 3.87 Å", "energy_meV_per_magnetic_atom": -37}, {"order": "another order", "energy_meV_per_magnetic_atom": -0.1}, {"order": "parallel spins", "energy_meV_per_magnetic_atom": 0}]}, "structure": {"cell": {"a": 9.445, "b": 13.356, "c": 3.887}, "sites": [["Ce", "4g", 0.2101, 0, 0], ["Ce", "4j", 0, 0.3649, 0.5], ["C", "4e", 0.25, 0.25, 0], ["N", "4h", 0.3438, 0, 0.5], ["N", "8p", 0.173, 0.3238, 0], ["Cl", "4j", 0, 0.1232, 0.5]], "relaxed_in": "r²SCAN", "starting_structure": "a measured one from the Crystallography Open Database"}, "ground_state": {"method": "r²SCAN", "program": "dft", "energy_above_hull_meV_per_atom": 0}, "notes_on_the_results": {"notes": ["By their coarse meshes of k-points, the list's energies can be several meV off.", "The magnetic order is undecided, since an order that lay near or below parallel spins in rougher runs has no final run on this structure. The values are for the lowest that has one.", "This is the lowest state found from 25 collinear starts. The list's distances and energies, per Ce, are from rougher runs with fewer k-points, on the structure to which parallel spins first relaxed. With the full k-points, the best other state (spins opposed in all of the Ce2–Ce2 pairs at 3.61 Å, half of Ce1–Ce2 at 3.81 Å and none of Ce1–Ce1 at 3.87 Å) lies 3.8 meV per Ce higher. The list leaves out further states, from −32 up.", "Parallel spins gain 49 meV per Ce by a distortion that changes the crystal's symmetry, to which an opposed order led. Much of that gain may come from another filling of the f orbitals, and not from the atoms' moves.", "A distortion to a lower symmetry shifts atoms by up to 0.02 Å, which is averaged out in the structure that is given. Before that averaging, Ce1 has 4 N (1 at 2.29, 1 at 2.34 and 2 at 2.60 Å).", "Another order, which lay 0.1 meV per Ce below parallel spins in the rougher runs, has no final run on this state's structure. So their lead may be smaller.", "The list is from before parallel spins gained 49 meV per Ce, so its differences hold much of that gain, and aren't couplings of the spins."]}}